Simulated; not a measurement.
{"formula": "RhB", "space_group": "P6_3/mmc", "property": "surface energy and work function", "of": {"face": "(1 0 -1 2)", "termination": "Rh, with 2 B at 0.28 Å beneath it as cut"}, "method": {"name": "r²SCAN on a slab", "program": "dft", "known_error": "In our r²SCAN tests, work functions were 0.2 eV too low on average and up to 0.7 (37 faces of 16 crystals), and five elements' mean surface energies within 21% of measurement; compounds' are untested."}, "notes": ["The surface stress is rough: in our test on one face of a metal, it went from 0.8 to 1.9 N/m with the mesh and the thickness.", "The cut breaks 25.0 Rh–B (2.20 Å), 25.0 Rh–Rh (2.83 Å) and 8.3 B–B (2.06 Å) bonds per nm², for the two new faces together.", "The slab is bare and stoichiometric. A learned potential (PET-OMat) chose its cut and starting positions, from which r²SCAN relaxed it. A reconstruction may have been missed, and no other thickness was tried."], "caution": "The crystal's structure or ground state is in some doubt; see the notes after the results.", "values": {"surface_energy_J_per_m2": 1.97, "work_function_eV": 4.99, "tensile_surface_stress_averaged_over_directions_N_per_m": 4.2, "outer_atoms_move_out_from_slab_middle_A": {"Rh": -0.16}}, "structure": {"cell": {"a": 3.361, "c": 4.129}, "sites": [["Rh", "2c", "1/3", "2/3", 0.25], ["B", "2a", 0, 0, 0]], "relaxed_in": "r²SCAN", "starting_structure": "a calculated one from the Materials Project", "slab": {"atoms": 28, "thickness_A": 11.8, "surface_cell": {"a": 3.36, "b": 7.14, "gamma": 90.0}}}, "ground_state": {"method": "r²SCAN", "program": "dft", "energy_above_hull_meV_per_atom": 0, "magnetic_order": "none"}, "notes_on_the_results": {"notes": ["The remaining notes are on the crystal's structure and ground state.", "Learned potentials relaxed some other structures of this formula and put them higher, and DFT didn't calculate them, so one may still be lower."]}, "run_times": {"this_property": ["The learned potential PET-OMat, first guess at the structure, which DFT may not use (4 atoms): 11 s on 4 vCPUs (AMD EPYC).", "The learned potential PET-OMat, screening and relaxations of candidate slabs, 3 runs (at most 112 atoms): from 21 s (1 face) to 2.1 min (12 faces) on 16 vCPUs, summing to 3.0 min.", "r²SCAN relaxation in a fixed cell, 4 runs (cell with vacuum): from 17 s (20 atoms, 99 k-points, 6 steps) to 58 s (32 atoms, 77 k-points, 5 steps) on 16 vCPUs (AMD EPYC), summing to 2.1 min.", "r²SCAN single point, 5 runs: from 10 s (8 atoms, 2,720 k-points) to 73 s (32 atoms, 170 k-points, cell with vacuum) on 16 vCPUs (AMD EPYC), summing to 2.8 min.", "r²SCAN single point, 2 runs (4 atoms): 26 s (5,474 k-points) and 45 s (5,304 k-points) on 4 vCPUs (AMD EPYC).", "Together these used 2.2 vCPU-hours.", "These runs were for 4 cuts of its faces together."]}}